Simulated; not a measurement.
{"formula": "Sc3ZrRh", "space_group": "C2/m", "property": "plasma frequency and Fermi velocity", "method": {"name": "r²SCAN", "program": "The DFT code and BoltzTraP2 26.3.1", "known_error": "In our tests on 28 metals, its plasma frequencies missed the measured ones by 13% in the median and were mostly too high, most of all in the magnets Fe and FeSn, at 1.7 and 2.6 times the measured."}, "notes": ["BoltzTraP2 interpolated the bands from 2269 irreducible k-points. The sums over the Fermi surface are at 300 K, without spin–orbit coupling. The plasma frequency is Drude's, unscreened. All electrons are taken to have one mean free path λ, which isn't calculated. Correlations that make electrons heavier are left out.", "These are the figures of the magnetic order that is given, and can change much with that order."], "caution": "The crystal's structure or ground state is in some doubt; see the notes after the results.", "values": {"plasma_frequency_eV": 2.62, "rms_fermi_velocity_1e5_m_per_s": 2.4, "resistivity_times_mean_free_path_1e-16_ohm_m2": 18.9, "lowest_plasma_frequency_eV": 1.78, "highest_plasma_frequency_eV": 3.57, "resistivity_times_mean_free_path_along_best_axis_1e-16_ohm_m2": 11.1, "resistivity_times_mean_free_path_along_worst_axis_1e-16_ohm_m2": 33.1, "spin_polarisation_of_current_percent": 8}, "structure": {"cell": {"a": 17.272, "b": 3.325, "c": 7.521, "beta": 102.67}, "sites": [["Sc", "4i", 0.0039, 0, 0.205], ["Sc", "4i", 0.1814, 0, 0.8818], ["Sc", "4i", 0.1952, 0, 0.3175], ["Zr", "4i", 0.4086, 0, 0.4514], ["Rh", "4i", 0.3984, 0, 0.9425]], "relaxed_in": "r²SCAN", "starting_structure": "a calculated one from the Alexandria database"}, "ground_state": {"method": "r²SCAN", "program": "dft", "energy_above_hull_meV_per_atom": 67, "magnetic_order": "ferromagnetic", "kind_of_order_is_decided_in_this_method": false}, "notes_on_the_results": {"notes": ["The plasma frequency is 3.57 eV along b, 2.16 at 5° from c and 1.78 at 5° from the normal to the bc plane, with a root mean square of 2.62.", "The resistivity times λ is 11.1 × 10⁻¹⁶ Ω m² along b, 26.1 at 9° from c and 33.1 at 9° from the normal to the bc plane, with a harmonic mean of 18.9.", "The mean plasma frequency is 1.93 eV for the majority spin and 1.78 eV for the minority spin, which add in squares. In these sums the two spins have 0.54 and 0.42 states per eV and atom, with root-mean-square velocities of 2.36 and 2.45 × 10⁵ m/s. With one relaxation time, the current's spin polarisation is 8%, in favour of the majority spin.", "The remaining notes are on the crystal's structure and ground state.", "The magnetic order is undecided, since the lowest states are too close to rank with confidence. DFT often gives a metal weak moments that the real one lacks, so this one's may not be real."]}, "run_times": {"this_property": ["r²SCAN single point with band energies, 11 runs (10 atoms, 450 k-points, spin-polarised): from 48 s (bands at 112 k-points) to 83 s (bands at 387 k-points) on 16 vCPUs (AMD EPYC), summing to 11 min.", "BoltzTraP2, band interpolation and Boltzmann transport, 4 runs (10 atoms): from 6 s (17 bands, 112 irreducible k-points) to 30 s (19 bands, 2,269 irreducible k-points) on 4 vCPUs (AMD EPYC), summing to 51 s.", "Together these used 2.9 vCPU-hours."]}}